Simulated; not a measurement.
{"formula": "Cs2ZnGeCl6", "space_group": "Fm-3m", "property": "refractive index and optical absorption", "method": {"name": "r²SCAN+rVV10 by independent particles, moved to HSE06's gap, without excitons, local fields, phonons or spin–orbit coupling", "program": "dft", "known_error": "In our tests on 54 crystals with direct gaps over 1.2 eV, it missed the refractive index measured below the gap by 3% on average, while Abbe numbers were about a quarter too high, and absorption near the edge was often only half the measured."}, "notes": ["The onsets share the error of HSE06's gap. In our tests on 31 oxides and halides of Zn, Cd, Ga, In, Ge, Sn or Sb, HSE06's gap was nearly always narrower than the measured one, by 0.55 eV on average.", "Coordinates of k are in the reciprocal axes of the conventional cell.", "The remaining notes are on the crystal's structure and ground state.", "The gap of a halide in r²SCAN+rVV10 is typically 25 to 35% too narrow, by our tests."], "structure": {"cell": {"a": 10.215}, "sites": [["Cs", "8c", 0.25, 0.25, 0.25], ["Zn", "4a", 0, 0, 0], ["Ge", "4b", 0.5, 0.5, 0.5], ["Cl", "24e", 0.2417, 0, 0]], "relaxed_in": "r²SCAN+rVV10", "starting_structure": "a calculated one from the Alexandria database"}, "values": {"refractive_index_at_long_wavelengths": 2.0, "electronic_permittivity": 4.01, "refractive_index_at_589_nm": 2.09, "abbe_number": 14, "onset_of_direct_absorption_at_1_per_μm_eV": 3.6, "onset_above_band_gap_eV": 0.86, "onset_of_direct_absorption_at_10_per_μm_eV": 3.6, "direct_absorption_at_589_nm_per_μm": 0, "efficiency_of_an_ideal_solar_cell_0.5_μm_thick_by_direct_absorption_percent": 0.7}, "ground_state": {"method": "r²SCAN+rVV10", "program": "dft", "energy_above_hull_meV_per_atom": 34, "magnetic_order": "none"}, "notes_on_the_results": {"notes": ["Every transition is moved up by 0.64 eV, which makes the least direct gap 3.60 eV, as in HSE06. The band gap in HSE06 is 2.74 eV, and without phonons nothing is absorbed between the two.", "The transition across r²SCAN+rVV10's least direct gap, at a point near k = (0.65, 0.44, 0.41), is allowed: its Kane energy 2|p|²/m is 2.80 eV, as a mean over polarisations.", "Up to 11 eV, the mean ε₂, smoothed by 0.1 eV, has peaks of 4.0 at 3.8 eV, 4.5 at 5.1 eV, 3.6 at 6.4 eV and 5.2 at 9.6 eV.", "Sunlight (AM1.5G) offers 3.6 mA/cm² above the band gap of 2.74 eV, of which a film 500 nm thick on a mirror, with no reflection at its front, absorbs 0.3 by direct transitions. With only the radiative loss of a perfect absorber with that gap, a film's efficiency would be 0.7%. With so indirect a gap a real film also absorbs with a phonon's help, as silicon does, and could be far more efficient."]}, "run_times": {"this_property": ["HSE06 single point with band energies (10 atoms, 4×4×4 k-mesh, bands at 1 k-point): 13 s on 16 vCPUs (Intel Xeon).", "r²SCAN+rVV10 single point with independent-particle optics (10 atoms, 4×4×4 k-mesh, 92 bands, k·p interpolation between the k-points): 24 s on 4 vCPUs (Intel Xeon).", "r²SCAN+rVV10 single point with independent-particle optics (10 atoms, 4×4×4 k-mesh, 1 k-point for the optics, 22 empty bands): 19 s on 4 vCPUs (Intel Xeon).", "Together these used 6.3 vCPU-minutes."]}}